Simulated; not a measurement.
{"formula": "Pd5Pt2Au5", "space_group": "C2/m", "property": "optical response and colour of a metal", "method": {"name": "r²SCAN", "program": "dft", "known_error": "In our tests on 21 metals, its reflectance near 633 nm missed the measured one by 4 percentage points in the median, but by 19 to 28 in copper, TiN and AuAl₂, and in an earlier test by 38 in VN."}, "notes": ["The spectrum is that of independent particles, without local fields or spin–orbit coupling. The free electrons' damping isn't calculated, but taken as 0.1 eV. The transitions between bands are smeared by 0.1 eV, and their lifetimes, which would smooth peaks and dips, are left out.", "A reflectance is a flat surface's at normal incidence, and the colour is that of its mirror reflection in daylight. They and ε are means over polarisations. The film is free-standing and has that mean ε, and the sunlight is AM1.5G. The sphere is far smaller than the wavelength, and a value for a range is a mean over photon energy.", "r²SCAN puts the filled d bands of Au too high, so any transitions from them begin too low, in a true metal by some tenths of an eV.", "The lowest plasmon is taken as the first energy at which ε₁ rises through zero with an ε₂ under 2, or under 5 if that zero is sharp."], "values": {"unscreened_plasma_energy_of_free_electrons_eV": 5.35, "least_unscreened_plasma_energy_over_polarisations_eV": 4.88, "polarisation_of_plasmon_and_onset": "in the direction in which the crystal conducts best", "lowest_plasmon_eV": null, "interband_onset_eV": null, "reflectance_percent": {"450 nm": 56, "550 nm": 62, "633 nm": 66, "650 nm": 67}, "permittivity_at_633_nm": {"ε1": -11, "ε2": 17}, "interband_ε2": {"0.5 eV": 72, "0.75 eV": 53, "1 eV": 38, "1.25 eV": 29, "1.5 eV": 24, "2 eV": 17, "3 eV": 11, "5 eV": 4.9}, "plasmonic_quality_−ε1/ε2_at_633_nm": 0.62, "colour_CIELAB": {"L*": 83, "a*": 1, "b*": 6, "C*": 6}, "sunlight_absorbed_by_an_opaque_piece_percent": 31, "daylight_through_a_10_nm_film_percent": 27, "width_of_hyperbolic_range_eV": 0.0, "absorption_of_a_small_sphere_in_water_um2_per_um3": {"400 to 700 nm": 19, "700 to 1350 nm": 4.0}, "mean_interband_ε2_from_800_to_2500_nm": 41}, "structure": {"cell": {"a": 12.001, "b": 3.942, "c": 9.064, "beta": 116.35}, "sites": [["Pd", "2a", 0, 0, 0], ["Pd", "4i", 0.0845, 0, 0.7525], ["Pd", "4i", 0.1667, 0, 0.499], ["Pt", "4i", 0.3314, 0, 0.001], ["Au", "2d", 0, 0.5, 0.5], ["Au", "4i", 0.2505, 0, 0.2507], ["Au", "4i", 0.4184, 0, 0.7518]], "relaxed_in": "r²SCAN", "starting_structure": "a calculated one from the Alexandria database"}, "ground_state": {"method": "r²SCAN", "program": "dft", "energy_above_hull_meV_per_atom": 41, "magnetic_order": "none"}, "notes_on_the_results": {"notes": ["The free electrons' plasma energy is 5.35 eV (5.7 along b, 5.4 at 13° from a and 4.9 at 39° from c). The plasmon is given for light polarised in the direction in which the crystal conducts best. That polarisation's ε₁ first rises through zero at 5.73 eV, but with an ε₂ of 4.3 that is too damped to count as a plasmon. With such a loss a zero counts only if its width is under a fifth of its energy, and this one's width is more than that energy. That polarisation has no plasmon up to 24 eV.", "For light polarised in the direction in which the crystal conducts best, the ε₂ of the transitions between bands is already over 1 at 0.3 eV, the lowest energy that is looked at, so no onset is given.", "At 633 nm, depending on the polarisation, the reflectance runs from 64 to 68%, a contrast of 4 points.", "The absorption of a small sphere of it in water has no strong, clear peak between 0.5 and 5 eV, but rises to 87 μm² per μm³ by 5 eV. The sphere's plasmon needs ε₁ near −3.5 and a small ε₂.", "From 5.73 eV to 6.59 eV, ε₁ is negative for one polarisation and positive for another. But to count as hyperbolic it has to be larger in size than ε₂ in both, and no such range is 0.05 eV wide. Within that stretch it comes nearest at 5.93 eV, where ε is −0.18 + 4.6i at 11° from a and 0.18 + 4.3i along b."]}, "run_times": {"this_property": ["r²SCAN single point with independent-particle optics (12 atoms, 300 k-points, 207 bands, k·p interpolation between the k-points): 1.7 min on 16 vCPUs (Intel Xeon)."]}}